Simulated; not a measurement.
{"series": "Capture at the (0/-1) level of interstitials in fluorite CaF₂", "what_changes": "the atom that is put in", "about": "These values are gathered from the members' own records, and the series may have further members that aren't given here. A pair of members is compared in the methods that have both. The methods disagree on it if two put it in opposite orders, each by more than any stated margin, and it's otherwise too close to tell if one is within that margin. Signs are counted likewise. A percentage is null where the mean size is within the margin. Agreement between methods doesn't show that they're right.", "quantities": [{"quantity": "the level above the valence band, in eV", "methods_and_checks": ["DFT, in supercells of 120 to 224 sites, with the screened hybrid HSE06, r²SCAN with 1/ε∞ of exact exchange (DD-r²SCAN), the middle-range hybrid HISS and plain r²SCAN. Each has its own band edges and its own curves, along the line between the two charges' minima. A small v is a vacancy. HSE06's levels passed their lab check, missing 55 measured ones, mostly in Si, Ge and GaN, by 0.13 eV on average (10% of the gap), while HISS's and r²SCAN's failed it. HSE06's differences within a host missed by 0.14 eV, nearly their own mean size, its only three in oxides were about 0.4 eV too shallow, and no gate oxide or silicon nitride was checked."], "members": [{"member": "H_i", "note": "0 is never the stable charge.", "HSE06": 5.69, "DD-r²SCAN": 8.08, "HISS": 6.62, "r²SCAN": 4.67}, {"member": "F_i", "HSE06": 1.98, "DD-r²SCAN": 4.15, "HISS": 2.56, "r²SCAN": 1.02}], "agreement": {"margin": 0.03, "all methods": {"on_each_member's_sign": {"agree": 2, "disagree": 0}, "on_each_pair's_order": {"agree": 1, "disagree": 0}}, "DD-r²SCAN against HSE06": {"on_each_member's_sign": {"agree": 2, "disagree": 0}, "on_each_pair's_order": {"agree": 1, "disagree": 0}, "mean_difference": 2.28, "mean_absolute_difference_as_percent_of_the_mean_size": 59.5, "mean_absolute_difference_in_changes_between_members_as_percent_of_their_mean_size": 5.9}, "HISS against HSE06": {"on_each_member's_sign": {"agree": 2, "disagree": 0}, "on_each_pair's_order": {"agree": 1, "disagree": 0}, "mean_difference": 0.755, "mean_absolute_difference_as_percent_of_the_mean_size": 19.7, "mean_absolute_difference_in_changes_between_members_as_percent_of_their_mean_size": 9.4}, "r²SCAN against HSE06": {"on_each_member's_sign": {"agree": 2, "disagree": 0}, "on_each_pair's_order": {"agree": 1, "disagree": 0}, "mean_difference": -0.99, "mean_absolute_difference_as_percent_of_the_mean_size": 25.8, "mean_absolute_difference_in_changes_between_members_as_percent_of_their_mean_size": 1.6}}}, {"quantity": "the mean of the two charges' relaxation energies, in eV", "methods_and_checks": ["DFT, in supercells of 120 to 224 sites, with the screened hybrid HSE06, r²SCAN with 1/ε∞ of exact exchange (DD-r²SCAN), the middle-range hybrid HISS and plain r²SCAN. Each has its own band edges and its own curves, along the line between the two charges' minima. A small v is a vacancy. These missed their lab check: 20 in HSE06, mostly in GaN, were too large by 0.17 eV on average (53% of their mean), as an offset and not a factor, though changes within a host were good to 28%."], "members": [{"member": "H_i", "note": "0 is never the stable charge.", "HSE06": 2.13, "DD-r²SCAN": 2.23, "HISS": 2.2, "r²SCAN": 2.05}, {"member": "F_i", "note": "HSE06's and r²SCAN's rest on an extended curve.", "HSE06": 2.4, "DD-r²SCAN": 2.43, "HISS": 2.53, "r²SCAN": 1.97}], "agreement": {"margin": 0.03, "all methods": {"on_each_member's_sign": {"agree": 2, "disagree": 0}, "on_each_pair's_order": {"agree": 0, "disagree": 1}}, "DD-r²SCAN against HSE06": {"on_each_member's_sign": {"agree": 2, "disagree": 0}, "on_each_pair's_order": {"agree": 1, "disagree": 0}, "mean_difference": 0.065, "mean_absolute_difference_as_percent_of_the_mean_size": 2.9, "mean_absolute_difference_in_changes_between_members_as_percent_of_their_mean_size": 25.9}, "HISS against HSE06": {"on_each_member's_sign": {"agree": 2, "disagree": 0}, "on_each_pair's_order": {"agree": 1, "disagree": 0}, "mean_difference": 0.1, "mean_absolute_difference_as_percent_of_the_mean_size": 4.4, "mean_absolute_difference_in_changes_between_members_as_percent_of_their_mean_size": 22.2}, "r²SCAN against HSE06": {"on_each_member's_sign": {"agree": 2, "disagree": 0}, "on_each_pair's_order": {"agree": 0, "disagree": 1}, "mean_difference": -0.255, "mean_absolute_difference_as_percent_of_the_mean_size": 11.3, "mean_absolute_difference_in_changes_between_members_as_percent_of_their_mean_size": 129.6}}}, {"quantity": "the classical barrier to capturing an electron, in eV, where the level is in the gap and the curves give one under 2.5", "methods_and_checks": ["DFT, in supercells of 120 to 224 sites, with the screened hybrid HSE06, r²SCAN with 1/ε∞ of exact exchange (DD-r²SCAN), the middle-range hybrid HISS and plain r²SCAN. Each has its own band edges and its own curves, along the line between the two charges' minima. A small v is a vacancy. These missed their lab check: half of 16 in HSE06 were 0.12 to 2.3 eV where the measured activation energy is under 0.09, so a high one doesn't show that the real capture is slow."], "members": [{"member": "H_i", "note": "0 is never the stable charge."}, {"member": "F_i"}]}, {"quantity": "the classical barrier to capturing a hole, in eV, where the level is in the gap and the curves give one under 2.5", "methods_and_checks": ["DFT, in supercells of 120 to 224 sites, with the screened hybrid HSE06, r²SCAN with 1/ε∞ of exact exchange (DD-r²SCAN), the middle-range hybrid HISS and plain r²SCAN. Each has its own band edges and its own curves, along the line between the two charges' minima. A small v is a vacancy. These missed their lab check: half of 16 in HSE06 were 0.12 to 2.3 eV where the measured activation energy is under 0.09, so a high one doesn't show that the real capture is slow."], "members": [{"member": "H_i", "note": "0 is never the stable charge."}, {"member": "F_i", "note": "HSE06's, DD-r²SCAN's, HISS's and r²SCAN's rest on an extended curve.", "HSE06": 0.0, "HISS": 0.01, "r²SCAN": 0.06}]}]}